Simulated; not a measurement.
{"series": "Gases in amorphous Na₂Si₂O₅", "what_changes": "the gas", "about": "These values are gathered from the members' own records, and the series may have further members that aren't given here. A pair of members is compared in the methods that have both. The methods disagree on it if two put it in opposite orders, each by more than any stated margin, and it's otherwise too close to tell if one is within that margin. Signs are counted likewise. A percentage is null where the mean size is within the margin. Agreement between methods doesn't show that they're right.", "quantities": [{"quantity": "the energy of solution at the lowest site, above the free gas, in eV", "methods_and_checks": ["Plane-wave PAW DFT in VASP 6.6.1, at Γ, as medians over up to five periodic amorphous cells of about 100 to 150 atoms, each with one whole, neutral molecule or atom of the gas. The cells were quenched by a learned potential, or built by bond switching with an assumed chemistry, and then relaxed by DFT. A learned potential proposed the sites and paths, with N₂ standing in for O₂ and NO, and r²SCAN+rVV10 converged those that decide. The other methods are single points at its structures, and r²SCAN alone lacks long-range dispersion. There is no zero-point or thermal term. Only the whole gas is followed. One that reacts with a film may be held more tightly, or pass through in another form, which these values leave out. r²SCAN+rVV10's medians, with zero-point energy, were compared with measurements by marks that were set beforehand. For He, Ne, H₂, O₂, Ar and N₂ in plain, melt-quenched amorphous SiO₂ they're 0.07 eV from silica glass's heats of solution on average, and five bind too strongly. That passes the mark of 0.1 eV, but is 64% of their mean size, so it shows little more than that they're small. SiO₂ of ordinary density that was built by bond switching does the same. No other member was checked."], "members": [{"member": "He", "note": "In 5 of 5 cells, r²SCAN+rVV10 gives 0.02, -0.02, -0.02, -0.03 and -0.03.", "r²SCAN+rVV10": -0.02, "rev-vdW-DF2": -0.01, "PBE0-D3(BJ)": -0.02, "r²SCAN": 0.02}, {"member": "Ar", "note": "In 5 of 5 cells, r²SCAN+rVV10 gives 0.27, 0.06, 0.03, -0.25 and -0.11.", "r²SCAN+rVV10": 0.03, "rev-vdW-DF2": 0.2, "PBE0-D3(BJ)": 0.09, "r²SCAN": 0.26}, {"member": "H₂", "note": "In 5 of 5 cells, r²SCAN+rVV10 gives -0.17, -0.14, -0.14, -0.18 and -0.18.", "r²SCAN+rVV10": -0.17, "rev-vdW-DF2": -0.1, "PBE0-D3(BJ)": -0.19, "r²SCAN": -0.07}, {"member": "H₂O", "note": "In 5 of 5 cells, r²SCAN+rVV10 gives -1.15, -1.32, -1.39, -1.34 and -1.21. Doubts: the gas sometimes reacted with the film in the learned potential.", "r²SCAN+rVV10": -1.32, "rev-vdW-DF2": -1.03, "PBE0-D3(BJ)": -1.25, "r²SCAN": -1.14}, {"member": "N₂", "note": "In 5 of 5 cells, r²SCAN+rVV10 gives 0.17, -0.10, -0.05, -0.33 and -0.19.", "r²SCAN+rVV10": -0.1, "rev-vdW-DF2": 0.07, "PBE0-D3(BJ)": -0.03, "r²SCAN": 0.17}, {"member": "O₂", "note": "In 5 of 5 cells, r²SCAN+rVV10 gives -0.02, -0.15, -0.13, -0.32 and -0.26.", "r²SCAN+rVV10": -0.15, "rev-vdW-DF2": -0.02, "PBE0-D3(BJ)": 0.06, "r²SCAN": 0.1}], "agreement": {"margin": 0.05, "all methods but r²SCAN": {"on_each_member's_sign": {"agree": 2, "disagree": 2, "too_close_to_tell": 2}, "on_each_pair's_order": {"agree": 9, "disagree": 3, "too_close_to_tell": 3}}, "all methods": {"on_each_member's_sign": {"agree": 2, "disagree": 2, "too_close_to_tell": 2}, "on_each_pair's_order": {"agree": 9, "disagree": 3, "too_close_to_tell": 3}}, "rev-vdW-DF2 against r²SCAN+rVV10": {"on_each_member's_sign": {"agree": 2, "disagree": 1, "too_close_to_tell": 3}, "on_each_pair's_order": {"agree": 10, "disagree": 1, "too_close_to_tell": 4}, "mean_difference": 0.14, "mean_absolute_difference_as_percent_of_the_mean_size": 46.9, "mean_absolute_difference_in_changes_between_members_as_percent_of_their_mean_size": 24.0}, "PBE0-D3(BJ) against r²SCAN+rVV10": {"on_each_member's_sign": {"agree": 2, "disagree": 1, "too_close_to_tell": 3}, "on_each_pair's_order": {"agree": 9, "disagree": 1, "too_close_to_tell": 5}, "mean_difference": 0.065, "mean_absolute_difference_as_percent_of_the_mean_size": 24.0, "mean_absolute_difference_in_changes_between_members_as_percent_of_their_mean_size": 18.9}, "r²SCAN against r²SCAN+rVV10": {"on_each_member's_sign": {"agree": 2, "disagree": 2, "too_close_to_tell": 2}, "on_each_pair's_order": {"agree": 10, "disagree": 2, "too_close_to_tell": 3}, "mean_difference": 0.178, "mean_absolute_difference_as_percent_of_the_mean_size": 59.8, "mean_absolute_difference_in_changes_between_members_as_percent_of_their_mean_size": 22.8}}}, {"quantity": "the barrier to permeation, which is the highest energy on the lowest endless path minus the free gas's, in eV", "methods_and_checks": ["Plane-wave PAW DFT in VASP 6.6.1, at Γ, as medians over up to five periodic amorphous cells of about 100 to 150 atoms, each with one whole, neutral molecule or atom of the gas. The cells were quenched by a learned potential, or built by bond switching with an assumed chemistry, and then relaxed by DFT. A learned potential proposed the sites and paths, with N₂ standing in for O₂ and NO, and r²SCAN+rVV10 converged those that decide. The other methods are single points at its structures, and r²SCAN alone lacks long-range dispersion. There is no zero-point or thermal term. Only the whole gas is followed. One that reacts with a film may be held more tightly, or pass through in another form, which these values leave out. r²SCAN+rVV10's medians, with zero-point energy, were compared with measurements by marks that were set beforehand. Plain, melt-quenched amorphous SiO₂ passes, against silica glass. For He, Ne, H₂, O₂, Ar and N₂ the barriers to diffusion are off by 0.11 eV (14%) on average, and the permeabilities, at 200 to 1,000 °C, by a factor of 5. With Kr too, the permeabilities' activation energies are off by 0.16 eV (19%). Ar's barriers are too high, and O₂'s and N₂'s too low. SiO₂ of ordinary density that was built by bond switching is too open: its permeabilities are about 30 times too high, and their activation energies just miss their mark of 25%. A looser set of four barriers to diffusion, whose real films may differ from these cells, is off by 44%, and misses its mark of 35%. He's in amorphous ZrSiO₄ is within 1%, and water's is too low by under 10% in SiO₂ and by about a quarter in porous SiCOH, but H₂'s in hydrogenated carbon is six times too high. Against membranes that probably have pores or defects, with no mark, the activation energies of He and H₂ in SiC:H are six to eight times too high, and in the most methylated SiCOH, He's is about 20% too high and CO₂'s a third of the measured one. So a deposited film may pass a gas far more easily than these cells do. No other member was checked."], "members": [{"member": "He", "note": "In 5 of 5 cells, r²SCAN+rVV10 gives 0.63, 0.34, 0.66, 0.41 and 0.58.", "r²SCAN+rVV10": 0.58, "rev-vdW-DF2": 0.67, "PBE0-D3(BJ)": 0.57, "r²SCAN": 0.63}, {"member": "Ar", "note": "In 5 of 5 cells, r²SCAN+rVV10 gives 1.65, 1.44, 1.61, 1.65 and 1.75.", "r²SCAN+rVV10": 1.65, "rev-vdW-DF2": 1.85, "PBE0-D3(BJ)": 1.67, "r²SCAN": 1.89}, {"member": "H₂", "note": "In 5 of 5 cells, r²SCAN+rVV10 gives 0.79, 0.42, 0.61, 0.42 and 0.77. Doubts: a cell's value may be too low; a lower path may have been missed.", "r²SCAN+rVV10": 0.61, "rev-vdW-DF2": 0.72, "PBE0-D3(BJ)": 0.58, "r²SCAN": 0.7}, {"member": "H₂O", "note": "In 5 of 5 cells, r²SCAN+rVV10 gives 0.17, 0.03, 0.14, -0.33 and 0.16. Doubts: the gas sometimes reacted with the film in DFT; a cell's value may be too low; a lower path may have been missed.", "r²SCAN+rVV10": 0.14, "rev-vdW-DF2": 0.38, "PBE0-D3(BJ)": 0.24, "r²SCAN": 0.34}, {"member": "N₂", "note": "Doubts: a lower path may have been missed; a relaxation failed; a cell's highest top wasn't reached; a cell's value may be too low.", "r²SCAN+rVV10": 1.39, "PBE0-D3(BJ)": 1.54, "r²SCAN": 1.68}, {"member": "O₂", "note": "Doubts: a lower path may have been missed; a cell's value may be too low.", "r²SCAN+rVV10": 1.2, "rev-vdW-DF2": 1.33, "PBE0-D3(BJ)": 1.57, "r²SCAN": 1.47}]}, {"quantity": "the barrier to diffusion, which is the highest energy on the lowest endless path minus the lowest site's, in eV", "methods_and_checks": ["Plane-wave PAW DFT in VASP 6.6.1, at Γ, as medians over up to five periodic amorphous cells of about 100 to 150 atoms, each with one whole, neutral molecule or atom of the gas. The cells were quenched by a learned potential, or built by bond switching with an assumed chemistry, and then relaxed by DFT. A learned potential proposed the sites and paths, with N₂ standing in for O₂ and NO, and r²SCAN+rVV10 converged those that decide. The other methods are single points at its structures, and r²SCAN alone lacks long-range dispersion. There is no zero-point or thermal term. Only the whole gas is followed. One that reacts with a film may be held more tightly, or pass through in another form, which these values leave out. r²SCAN+rVV10's medians, with zero-point energy, were compared with measurements by marks that were set beforehand. Plain, melt-quenched amorphous SiO₂ passes, against silica glass. For He, Ne, H₂, O₂, Ar and N₂ the barriers to diffusion are off by 0.11 eV (14%) on average, and the permeabilities, at 200 to 1,000 °C, by a factor of 5. With Kr too, the permeabilities' activation energies are off by 0.16 eV (19%). Ar's barriers are too high, and O₂'s and N₂'s too low. SiO₂ of ordinary density that was built by bond switching is too open: its permeabilities are about 30 times too high, and their activation energies just miss their mark of 25%. A looser set of four barriers to diffusion, whose real films may differ from these cells, is off by 44%, and misses its mark of 35%. He's in amorphous ZrSiO₄ is within 1%, and water's is too low by under 10% in SiO₂ and by about a quarter in porous SiCOH, but H₂'s in hydrogenated carbon is six times too high. Against membranes that probably have pores or defects, with no mark, the activation energies of He and H₂ in SiC:H are six to eight times too high, and in the most methylated SiCOH, He's is about 20% too high and CO₂'s a third of the measured one. So a deposited film may pass a gas far more easily than these cells do. No other member was checked."], "members": [{"member": "He", "note": "In 5 of 5 cells, r²SCAN+rVV10 gives 0.61, 0.36, 0.68, 0.44 and 0.61.", "r²SCAN+rVV10": 0.61, "rev-vdW-DF2": 0.68, "PBE0-D3(BJ)": 0.61, "r²SCAN": 0.61}, {"member": "Ar", "note": "In 5 of 5 cells, r²SCAN+rVV10 gives 1.38, 1.38, 1.58, 1.90 and 1.86.", "r²SCAN+rVV10": 1.58, "PBE0-D3(BJ)": 1.58, "r²SCAN": 1.59}, {"member": "H₂", "note": "In 5 of 5 cells, r²SCAN+rVV10 gives 0.96, 0.56, 0.74, 0.60 and 0.95. Doubts: a cell's value may be too low; a lower path may have been missed.", "r²SCAN+rVV10": 0.74, "rev-vdW-DF2": 0.76, "PBE0-D3(BJ)": 0.75, "r²SCAN": 0.75}, {"member": "H₂O", "note": "In 5 of 5 cells, r²SCAN+rVV10 gives 1.33, 1.35, 1.52, 1.01 and 1.37. Doubts: the gas sometimes reacted with the film in DFT; a cell's value may be too low; a lower path may have been missed.", "r²SCAN+rVV10": 1.35, "rev-vdW-DF2": 1.39, "PBE0-D3(BJ)": 1.38, "r²SCAN": 1.38}, {"member": "N₂", "note": "Doubts: a lower path may have been missed; a relaxation failed; a cell's highest top wasn't reached; a cell's value may be too low.", "rev-vdW-DF2": 1.51, "r²SCAN": 1.48}, {"member": "O₂", "note": "In 5 of 5 cells, r²SCAN+rVV10 gives 1.25, 0.86, 1.33, 1.08 and 1.80. Doubts: a lower path may have been missed; a cell's value may be too low.", "r²SCAN+rVV10": 1.25, "rev-vdW-DF2": 1.12, "PBE0-D3(BJ)": 1.42, "r²SCAN": 1.29}]}]}